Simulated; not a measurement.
{"formula": "CePdIn", "space_group": "P-62m", "property": "plasma frequency and Fermi velocity", "method": {"name": "r²SCAN", "program": "The DFT code and BoltzTraP2 26.3.1", "known_error": "In our tests on 28 metals, its plasma frequencies missed the measured ones by 13% in the median and were mostly too high, most of all in the magnets Fe and FeSn, at 1.7 and 2.6 times the measured."}, "notes": ["BoltzTraP2 interpolated the bands from 732 irreducible k-points. The sums over the Fermi surface are at 300 K, without spin–orbit coupling. The plasma frequency is Drude's, unscreened. All electrons are taken to have one mean free path λ, which isn't calculated. Correlations that make electrons heavier are left out.", "These are the figures of the magnetic order that is given, and can change much with that order.", "Where Ce's 4f states lie at the Fermi level, their correlation can make the real velocity and plasma frequency far lower.", "The remaining notes are on the crystal's structure and ground state.", "r²SCAN leaves the 4f electron of trivalent Ce at the Fermi level, which can make an insulator a metal. A partly filled 4f shell has several states in r²SCAN, and a calculation can end in one that is up to 0.1 eV per atom above the lowest.", "r²SCAN can give a metal moments that are too large, or that the real one lacks, and can choose the wrong order."], "caution": "The crystal's structure or ground state is in some doubt; see the notes after the results.", "values": {"plasma_frequency_eV": 2.22, "rms_fermi_velocity_1e5_m_per_s": 1.96, "resistivity_times_mean_free_path_1e-16_ohm_m2": 22.6, "lowest_plasma_frequency_eV": 1.94, "highest_plasma_frequency_eV": 2.71, "resistivity_times_mean_free_path_along_best_axis_1e-16_ohm_m2": 15.4, "resistivity_times_mean_free_path_along_worst_axis_1e-16_ohm_m2": 29.5}, "structure": {"cell": {"a": 7.78, "c": 4.019}, "sites": [["Ce", "3f", 0.414, 0, 0], ["Pd", "1a", 0, 0, 0], ["Pd", "2d", "1/3", "2/3", 0.5], ["In", "3g", 0.7498, 0, 0.5]], "relaxed_in": "r²SCAN", "starting_structure": "a measured one from the Crystallography Open Database"}, "ground_state": {"method": "r²SCAN", "program": "dft", "energy_above_hull_meV_per_atom": 0, "magnetic_order": "antiferromagnetic", "kind_of_order_is_decided_in_this_method": false}, "notes_on_the_results": {"notes": ["The plasma frequency is 1.94 eV in the ab plane and 2.71 along c, with a root mean square of 2.22. On their own k-mesh, these sums have 1.15 states per eV and atom at the Fermi level.", "The resistivity times λ is 29.5 × 10⁻¹⁶ Ω m² in the ab plane and 15.4 along c, with a harmonic mean of 22.6.", "The remaining notes are on the crystal's structure and ground state.", "Learned potentials relaxed some other structures of this formula and put them higher, and DFT didn't calculate them, so one may still be lower.", "The magnetic order is undecided, since the lowest states are too close to rank with confidence."]}, "run_times": {"this_property": ["r²SCAN single point with band energies, 10 runs (18 atoms, 7×7×7 k-mesh, spin-polarised): from 3.8 min (bands at 28 k-points) to 15 min (bands at 366 k-points) on 16 vCPUs (AMD EPYC), summing to 98 min.", "BoltzTraP2, band interpolation and Boltzmann transport, 5 runs (18 atoms): from 6 s (26 bands, 28 irreducible k-points) to 21 s (24 bands, 732 irreducible k-points) on 4 vCPUs (AMD EPYC), summing to 48 s.", "Together these used 26 vCPU-hours."]}}